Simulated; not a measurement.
{"material": "amorphous SiO₂/largely crystalline HfO₂ with an oxide layer of 50% B and 50% Dy", "family": "dipole layers between amorphous silica and largely crystalline hafnia", "design": {"dopant": "B", "codopant": "Dy", "share": 50}, "added_cations_1e14_per_cm2": {"B": 3.63, "Dy": 3.63}, "method": "Learned potentials made this structure. NEP89 quenched the two films, and PET-MAD relaxed them, and then, with every mass set to 25 u, melted the middle of the stack at 5000 K, held it at 3200 K for 4.5 ps, cooled it to 1400 K in 9 ps and then to 100 K, and relaxed it. r²SCAN in our DFT code at 500 eV (PAW, Γ point, dipole correction) then relaxed it for up to 12 steps, towards 0.12 eV/Å. Atoms tagged 0 stayed where the potentials put them, and those tagged 2 moved as one body. The undoped stacks' and crystalline oxides' values were calculated beforehand in our DFT code, with the same PAW files. A threshold shift is the vacuum step of a blank, which is the same stack with a layer of HfO₂, less this stack's. The learned potential is poor for open 4f shells, so it melted Y in place of Dy, and only the DFT relaxation tells the two apart. There Dy is trivalent, with its 4f electrons held in the core, so their levels are left out of the gap.", "check_against_measurements": "This method missed its check: for six elements, differences between mean shifts were 0.32 V off, where 0.25 was allowed and predicting no change gives 0.44. That supports a large change's direction, and not its size. The other quantities are unchecked. No measured shift was compared for B. Measured with Dy alone, in other stacks: about −0.25 V from a 1 nm cap, of which an unknown share reached the interface (Van Elshocht et al., Journal of Vacuum Science and Technology B 27, 209, 2009).", "limits": "There is no silicon channel, gate metal or fixed charge, and the layer was put at the interface by hand. The potentials have no explicit long-range electrostatics. PET-MAD's energies favour large dipoles more than r²SCAN's do, so it probably exaggerates differences between layers. The slab's free faces can set its gap. The melt's height is fixed by an assumed volume for each oxide, which the added thickness mostly repeats.", "note": "This is one small glass. Its step scatters from glass to glass by 0.6 to 1.2 V, depending on the layer, so only the mean of many is a prediction. A state's shares are as our DFT code divides it among the atoms, and another division would give other shares.", "caution": "Some of these results are doubtful; see the notes after them.", "zero_of_the_shifts": "The blank only adds HfO₂ to HfO₂, which should shift nothing, yet its vacuum step lies 0.26 ± 0.05 V from that of the stack with no layer, for an unknown cause. So the zero of these shifts is unsure by about that much, and those from the blank were mostly more negative than the measured ones.", "threshold_shift_of_all_cells_V": {"mean": -0.361, "standard_error": 0.077, "cells": 128, "mean_from_the_stack_with_no_layer": -0.097}, "r2SCAN": {"vacuum_step_hafnia_less_silica_eV": -1.45, "slab_gap_eV": 4.572, "highest_filled_state_shares": {"O": 0.94, "Si": 0.0, "Hf": 0.03, "B": 0.02, "Dy": 0.01}, "lowest_empty_state_shares": {"O": 0.4, "Si": 0.0, "Hf": 0.6, "B": 0.0, "Dy": 0.0}, "threshold_shift_V": 0.484, "largest_force_left_eV_per_angstrom": 0.226, "dopants": {"B": {"effective_coordination_number": 2.87, "oxygen_bond_angstrom": 1.365, "share_of_its_oxygens_on_Si": 0.36, "share_of_its_oxygens_on_Hf": 0.27}, "Dy": {"effective_coordination_number": 4.41, "oxygen_bond_angstrom": 2.2, "share_of_its_oxygens_on_Si": 0.4, "share_of_its_oxygens_on_Hf": 0.47}}, "Si_O_Si_bridges": 43, "oxygens_on_one_Si": 10, "O_O_bonds": 0}, "HSE06_on_that_structure": {"vacuum_step_hafnia_less_silica_eV": -1.55, "slab_gap_eV": 5.677}, "structure_from_the_learned_potentials": {"cell_angstrom": [10.5, 10.5, 29.0], "elements": "O Si Si Si O O O Si O O O O O O O Si O O Si Si O O Si O O Si O O Si O Si O Si O Si O O O Si O O O O O Si Si O O O Si O O O O Si O O Si O O O O O Si O Si O Si Si Si O O O O Hf O O O Hf Hf O Hf O Hf Hf O O Hf O O O O Hf O O O O Hf Hf O O O Hf O O Hf O O O O Hf O Hf Hf O O Hf Hf Hf O O O O O O O O O Hf O O Hf Hf Hf Hf O O O O Hf O O O O O O O O B O O O O O Dy O Dy B O Dy O B Dy B", "tags": "00010101100101010011101101110001011110000001000010010101011110101100010112121211111222221212111212222222112122211212121121221211112122121122211111111111111111111111", "positions_angstrom": [[7.743, 0.365, 5.667], [9.655, 6.299, 8.286], [7.18, 1.645, 6.542], [8.245, 6.957, 11.072], [1.966, 5.513, 5.869], [2.738, 3.945, 9.776], [10.245, 7.582, 7.501], [1.758, 9.109, 10.375], [0.538, 10.189, 10.63], [6.762, 8.245, 5.473], [7.498, 1.3, 8.12], [9.553, 1.901, 10.09], [8.402, 5.485, 7.636], [4.974, 10.405, 12.551], [0.429, 5.288, 8.208], [8.575, 2.081, 11.358], [3.124, 0.401, 6.894], [3.268, 7.054, 7.632], [2.22, 9.37, 15.238], [2.56, 3.46, 11.298], [6.701, 7.285, 10.765], [9.973, 4.476, 5.916], [5.262, 6.662, 11.232], [4.474, 7.764, 12.157], [5.882, 6.712, 7.46], [1.439, 6.327, 11.981], [8.869, 8.37, 11.635], [7.323, 10.067, 10.233], [1.796, 0.036, 7.764], [5.55, 1.588, 6.343], [4.544, 6.226, 8.218], [1.5, 7.518, 10.832], [3.195, 3.532, 8.31], [9.141, 6.636, 9.769], [9.334, 4.801, 12.716], [7.072, 2.509, 11.134], [10.495, 5.629, 11.982], [1.057, 1.199, 8.658], [6.973, 10.341, 8.669], [4.412, 6.795, 5.334], [4.245, 4.676, 7.836], [9.366, 8.758, 5.482], [4.045, 2.17, 8.419], [1.618, 7.022, 13.478], [7.913, 9.271, 6.062], [8.308, 4.665, 6.238], [7.144, 5.593, 5.435], [2.264, 9.379, 8.809], [3.769, 2.791, 12.07], [2.872, 6.86, 6.054], [5.365, 10.351, 8.311], [4.512, 6.481, 9.803], [7.734, 9.245, 7.711], [2.844, 9.652, 11.43], [6.051, 6.814, 5.848], [1.371, 2.306, 11.174], [7.751, 3.126, 6.212], [8.015, 9.754, 11.694], [7.68, 1.0, 16.127], [2.199, 0.236, 16.065], [3.403, 9.167, 14.116], [1.903, 3.441, 7.298], [8.109, 5.679, 12.113], [0.908, 4.65, 6.775], [2.358, 4.98, 12.006], [3.874, 9.212, 12.564], [0.64, 10.018, 6.793], [0.274, 8.526, 6.301], [4.538, 0.976, 7.461], [0.55, 1.288, 10.185], [1.712, 7.989, 5.664], [8.76, 0.641, 12.159], [8.835, 0.91, 19.323], [2.254, 5.892, 21.845], [10.167, 2.416, 19.568], [10.227, 2.397, 21.639], [7.004, 2.334, 14.314], [2.255, 9.393, 21.848], [4.722, 2.417, 19.489], [4.626, 5.86, 19.521], [6.118, 4.206, 19.994], [9.899, 5.991, 19.586], [0.784, 9.406, 18.063], [3.72, 9.391, 23.246], [6.385, 0.648, 22.144], [7.5, 2.399, 21.846], [4.972, 5.897, 21.661], [6.385, 7.646, 22.144], [0.844, 9.158, 14.355], [5.015, 0.645, 23.618], [3.56, 7.589, 19.788], [7.83, 4.148, 23.662], [9.947, 9.452, 19.489], [6.686, 7.22, 16.376], [8.647, 3.65, 16.75], [7.497, 9.398, 21.849], [3.596, 0.722, 19.696], [3.72, 2.391, 23.246], [8.977, 2.396, 23.226], [10.269, 7.647, 23.593], [7.829, 0.649, 23.661], [10.226, 5.896, 21.638], [3.719, 5.891, 23.243], [4.972, 9.397, 21.662], [0.846, 7.67, 20.012], [2.16, 0.637, 18.099], [2.572, 7.641, 23.662], [0.752, 2.361, 17.9], [2.572, 4.142, 23.661], [5.016, 7.643, 23.619], [1.14, 0.642, 22.126], [5.36, 5.318, 12.055], [2.097, 7.73, 18.318], [1.14, 4.141, 22.124], [3.317, 2.445, 17.878], [2.572, 0.641, 23.666], [7.369, 4.165, 18.276], [8.977, 5.895, 23.226], [2.091, 4.085, 18.101], [3.575, 4.151, 19.682], [10.27, 4.143, 23.594], [8.864, 4.034, 19.601], [10.268, 0.646, 23.594], [5.016, 4.145, 23.62], [6.095, 7.562, 19.894], [4.973, 2.398, 21.663], [6.122, 0.621, 19.975], [5.984, 9.428, 18.031], [4.66, 9.421, 19.568], [3.199, 5.93, 17.832], [2.255, 2.39, 21.848], [7.333, 7.769, 18.255], [1.14, 7.642, 22.124], [8.976, 9.396, 23.226], [7.228, 0.512, 18.154], [7.499, 5.897, 21.847], [0.619, 6.109, 18.016], [0.907, 4.172, 19.894], [7.83, 7.646, 23.66], [6.385, 4.147, 22.144], [10.225, 9.396, 21.639], [6.286, 2.408, 18.072], [0.862, 0.672, 19.97], [5.033, 5.632, 15.552], [7.068, 9.514, 12.996], [8.51, 9.361, 17.959], [9.267, 3.187, 12.385], [2.316, 7.961, 16.138], [5.998, 10.225, 13.424], [9.367, 4.598, 14.313], [1.528, 4.57, 16.129], [8.468, 5.998, 17.998], [8.829, 7.706, 19.802], [5.923, 0.241, 14.69], [5.719, 3.334, 12.546], [10.141, 7.164, 14.834], [2.956, 6.013, 15.381], [6.812, 1.193, 15.076], [5.87, 5.589, 17.825], [9.068, 2.522, 15.045], [3.286, 9.391, 18.105], [5.842, 6.18, 16.463], [9.884, 5.598, 16.224], [0.6, 7.813, 14.221]]}, "structure_after_r2SCAN": {"cell_angstrom": [10.5, 10.5, 29.0], "elements": "O Si Si Si O O O Si O O O O O O O Si O O Si Si O O Si O O Si O O Si O Si O Si O Si O O O Si O O O O O Si Si O O O Si O O O O Si O O Si O O O O O Si O Si O Si Si Si O O O O Hf O O O Hf Hf O Hf O Hf Hf O O Hf O O O O Hf O O O O Hf Hf O O O Hf O O Hf O O O O Hf O Hf Hf O O Hf Hf Hf O O O O O O O O O Hf O O Hf Hf Hf Hf O O O O Hf O O O O O O O O B O O O O O Dy O Dy B O Dy O B Dy B", "tags": "00010101100101010011101101110001011110000001000010010101011110101100010112121211111222221212111212222222112122211212121121221211112122121122211111111111111111111111", "positions_angstrom": [[7.743, 0.365, 5.667], [9.655, 6.299, 8.286], [7.18, 1.645, 6.542], [8.266, 7.054, 11.059], [1.966, 5.513, 5.869], [2.74, 3.941, 9.782], [10.245, 7.582, 7.501], [1.718, 9.098, 10.322], [0.546, 10.213, 10.634], [6.762, 8.245, 5.473], [7.498, 1.3, 8.12], [9.53, 1.889, 9.992], [8.402, 5.485, 7.636], [4.965, 10.339, 12.326], [0.429, 5.288, 8.208], [8.517, 2.073, 11.228], [3.124, 0.401, 6.894], [3.268, 7.054, 7.632], [2.091, 9.541, 14.873], [2.54, 3.488, 11.311], [6.71, 7.35, 10.806], [9.973, 4.476, 5.916], [5.31, 6.618, 11.199], [4.462, 7.611, 12.202], [5.882, 6.712, 7.46], [1.398, 6.298, 11.724], [8.912, 8.445, 11.63], [7.342, 10.075, 10.226], [1.796, 0.036, 7.764], [5.55, 1.588, 6.343], [4.544, 6.226, 8.218], [1.441, 7.492, 10.601], [3.195, 3.532, 8.31], [9.092, 6.734, 9.718], [9.492, 4.802, 12.428], [6.981, 2.367, 11.021], [10.595, 5.398, 11.429], [1.057, 1.199, 8.658], [6.973, 10.341, 8.669], [4.412, 6.795, 5.334], [4.245, 4.676, 7.836], [9.366, 8.758, 5.482], [4.045, 2.17, 8.419], [1.366, 7.086, 13.18], [7.913, 9.271, 6.062], [8.308, 4.665, 6.238], [7.144, 5.593, 5.435], [2.264, 9.379, 8.809], [3.693, 2.792, 12.132], [2.872, 6.86, 6.054], [5.365, 10.351, 8.311], [4.526, 6.516, 9.79], [7.734, 9.245, 7.711], [2.846, 9.521, 11.366], [6.051, 6.814, 5.848], [1.309, 2.36, 11.174], [7.751, 3.126, 6.212], [8.051, 9.813, 11.688], [7.806, 1.199, 15.645], [2.113, 0.475, 15.572], [3.422, 9.116, 13.985], [1.903, 3.441, 7.298], [8.28, 5.82, 12.132], [0.908, 4.65, 6.775], [2.435, 5.058, 11.998], [3.926, 9.123, 12.445], [0.64, 10.018, 6.793], [0.274, 8.526, 6.301], [4.538, 0.976, 7.461], [0.536, 1.308, 10.173], [1.712, 7.989, 5.664], [8.802, 0.702, 12.111], [8.95, 1.273, 18.824], [2.363, 6.25, 21.326], [10.284, 2.788, 19.044], [10.336, 2.754, 21.12], [7.301, 2.902, 14.145], [2.364, 9.75, 21.329], [4.835, 2.757, 18.962], [4.75, 6.217, 19.0], [6.239, 4.555, 19.476], [9.968, 6.337, 19.095], [0.872, 9.748, 17.611], [3.829, 9.749, 22.727], [6.494, 1.006, 21.625], [7.609, 2.757, 21.327], [5.081, 6.255, 21.142], [6.494, 8.004, 21.625], [0.812, 9.344, 13.862], [5.124, 1.003, 23.099], [3.666, 7.943, 19.328], [7.94, 4.506, 23.143], [10.024, 9.818, 18.995], [6.711, 7.598, 15.872], [8.866, 3.937, 16.372], [7.606, 9.755, 21.33], [3.705, 1.047, 19.171], [3.829, 2.748, 22.727], [9.086, 2.754, 22.707], [10.378, 8.004, 23.074], [7.938, 1.007, 23.142], [10.335, 6.253, 21.12], [3.828, 6.249, 22.724], [5.081, 9.754, 21.144], [0.92, 8.009, 19.519], [2.251, 0.967, 17.609], [2.681, 7.998, 23.143], [0.852, 2.697, 17.345], [2.681, 4.499, 23.142], [5.125, 8.0, 23.1], [1.249, 0.999, 21.608], [5.502, 5.218, 11.889], [2.179, 8.04, 17.879], [1.249, 4.499, 21.605], [3.431, 2.764, 17.37], [2.681, 0.998, 23.148], [7.489, 4.519, 17.776], [9.086, 6.253, 22.707], [2.23, 4.445, 17.601], [3.706, 4.495, 19.16], [10.38, 4.501, 23.076], [8.969, 4.404, 19.129], [10.377, 1.004, 23.075], [5.125, 4.502, 23.101], [6.204, 7.906, 19.354], [5.082, 2.756, 21.144], [6.224, 0.982, 19.465], [6.083, 9.794, 17.518], [4.752, 9.752, 19.044], [3.35, 6.31, 17.357], [2.364, 2.748, 21.329], [7.434, 8.132, 17.713], [1.249, 8.0, 21.605], [9.085, 9.753, 22.707], [7.332, 0.862, 17.678], [7.608, 6.254, 21.328], [0.761, 6.353, 17.594], [1.04, 4.471, 19.399], [7.939, 8.004, 23.142], [6.494, 4.505, 21.626], [10.334, 9.754, 21.12], [6.403, 2.755, 17.541], [0.983, 1.052, 19.446], [5.129, 5.941, 15.052], [7.076, 9.648, 12.983], [8.611, 9.724, 17.458], [9.162, 3.232, 12.193], [2.049, 8.142, 15.77], [6.013, 10.47, 13.164], [9.957, 4.652, 13.955], [1.734, 4.94, 15.662], [8.576, 6.345, 17.46], [8.917, 8.057, 19.276], [5.945, 1.012, 14.068], [5.713, 3.251, 12.484], [9.851, 7.524, 14.412], [3.074, 6.392, 14.829], [6.994, 1.69, 14.667], [5.987, 5.903, 17.3], [9.421, 2.694, 14.799], [3.379, 9.699, 17.564], [5.926, 6.514, 15.953], [10.079, 5.898, 15.764], [0.401, 8.028, 13.808]]}, "notes_on_the_results": {"known_limit": "Where our DFT code holds a lanthanide's 4f shell in the core, it uses pslibrary's PAW files with an added f projector. That projector was set by agreement with VASP, so a repeat in VASP isn't wholly independent. "}, "run_times": ["melt and quench of 2 cells with the learned potential PET-MAD, 64 runs (164 atoms): 2,063 to 5,415 s each on 4 vCPUs (AMD EPYC, Intel Xeon).", "r²SCAN relaxation in our DFT code, 128 runs (164 atoms): 121 to 945 s each on 16 vCPUs (AMD EPYC, Intel Xeon).", "HSE06 single point in our DFT code, 4 runs (164 atoms): 488 to 1,310 s each on 16 vCPUs (AMD EPYC, Intel Xeon)."]}